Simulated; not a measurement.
{"what": "the C 1s XPS line at a defect", "defect": "a vacancy of Si", "place": "5.3 Å into the 4H-SiC from interface 2, 4H-SiC(11-20) under SiO₂", "stack": "SiO₂ on 4H-SiC(11-20)", "series": ["XPS lines: the Si vacancy in a stack of SiO₂ on 4H-SiC(11-20), by its depth at interface 2, 4H-SiC(11-20) under SiO₂"], "model": "The clean cell has 247 atoms and is 10.7 × 10.1 Å in the plane. It repeats 15 Å of 4H-SiC and 11 Å of amorphous SiO₂, with no vacuum. In the plane the 4H-SiC has r²SCAN's lattice constant (a = 3.078 Å). The film is one small, fully bonded network of about 2.2 g/cm³, which stands in for the glass. Interface 1 has seven Si–O, four C–Si and three C–O bonds to the film. Interface 2 has seven Si–O, five C–Si and two C–O bonds to the film. The cell is one of 48 networks that were annealed by switching bonds under a model of springs, with four H atoms on chosen sorts of site. The learned potential PET-MAD relaxed the lowest, and r²SCAN chose among eight for a low energy, a clean gap, a small field in the channel and a usual density. The cell was aged until 47 anneals and pushes with PET-MAD proposed nothing that r²SCAN put 0.01 eV lower. r²SCAN then relaxed its atoms and its period. A real interface has many local structures, and this is only one.", "method": "XPS binding energies by ΔSCF in VASP 6.6.1, with plane waves to 420 eV and PAW potentials, in the screened hybrid HSE06, the meta-GGA r²SCAN and the GGA PBEsol, each self-consistent. A binding energy is the total energy with one core electron taken from one atom, less the ground state's, with the atoms held. The valence electrons relax about the hole. The hole is spherical and has no spin, and the other core electrons are frozen, so there are no multiplets, spin–orbit splittings, satellites or widths. The structures were relaxed beforehand in our DFT code's HSE06. The runs have the one k-point (¼, ¼, ¼). The electron leaves the cell, and the hole's periodic images are removed by this study's own solution of Komsa and Pasquarello's model, with the layers' calculated optical permittivities. That leaves a lone hole at its nearest interface, with the thick layer on each side going on for ever, and with any layer of under 8.5 Å between them as it is. No layer has free carriers. The defect has the lowest form that a search found near its site, from starts that were built by rule or proposed by learned potentials. It's named as it was built, and its bonds show what it became. Only a few of the added and near atoms have a hole. Most near ones were picked for a bond to an added atom or for the largest change of their potential in our DFT code, so they aren't typical. Each charge has the spin that a search for lower electronic states found in our DFT code, and keeps it with the hole. Of the charges that stayed at the defect, those given are up to three that HSE06 has lowest as the Fermi level crosses the gap of 4H-SiC, with the one at its top, and the neutral one of a bare O vacancy. None under −4 was tried, and those over +4 only for some impurities and added protons. The defect's own images are removed by that model too, with static permittivities, and its cell is lined up with the clean stack at the far atoms. The PAW files are C, H, O and Si_GW. VASP's warning from BRMIX comes once, as a charged cell's run starts from neutral atoms' densities, and is harmless there. Where mixing didn't settle, a run went on by direct minimisation, and any error from FEXCP is that first try's.", "known_errors": "Against measurements, this study's HSE06 values (r²SCAN's at metals) were off on average by 0.32 eV (28.4%) in 55 shifts of atoms at interfaces or defects (with the right sign in 50 of the 51 of 0.3 eV or more), 0.33 eV (12.1%) in 16 shifts between layers (with the right sign in 16 of the 16 of 0.3 eV or more) and 0.42 eV (42% of a typical shift of 1 eV) in 38 lines counted from another element's or from a metal's Fermi level. Our marks are 25% with nine right signs in ten for each of the first two groups, and 0.5 eV for the third. By those, the first misses. Without GeO₂'s values, whose miss led us to change Ge's PAW file, the first group was 0.29 eV (26.6%) off, and the first misses. 49 more measured values have no calculated one. A measured peak's assignment to a bonding is itself often inferred, and some were measured on another shell, as Ga's and Ge's 3d. As a test of the frozen core, HSE06's shifts between gas molecules were set against all-electron ΔSCF in PySCF: C 1s was, on average over 6 shifts, 0.09 eV (2%) off, mostly too large. In r²SCAN, a cell of twice the area moved six shifts in three clean stacks by up to 0.04 eV (4% of a shift of 1 eV), and a 4 × 4 mesh of k-points by up to 0.01. A shift between two layers includes this model's interface dipole. Its error can only be judged from the band offsets, which have the functional's own error too. Over this study's defects the size checks average 0.02, 0.03 and 0.07 eV at charges 0, ±1 and ±2 (about 9, 3 and 6% of the initial-state changes), though far-reaching forms have none. At ±3 and ±4, where few have one, the correction for the defect's images averages 0.4 eV (25%). No higher charge has one, so those are the least sure. ", "notes": ["With the defect in charge +2, a neighbouring C has moved into the vacant site; C46 lies 2.4 Å from its own site in the clean stack; C46 has moved onto the site of Si59.", "With the defect in charge +1, a neighbouring C has moved into the vacant site; C78 has moved onto the site of Si59.", "An unpaired electron splits the lines of the atoms that it lies on, and the values are of the mean.", "No value is given where it wasn't run, as r²SCAN's hole had drawn electrons into an empty level. That is so in HSE06 for C46 in charge +2.", "No value is given where the hole pulls an empty level under the filled ones, and draws electrons into it, which sudden photoemission need not do. That is so in r²SCAN and PBEsol for C46 in charge +2, and in PBEsol for C60 in charge −3.", "No value is given where the hole moves an electron from one of the defect's orbitals to another, which sudden photoemission need not do. That is so in HSE06, r²SCAN and PBEsol for C60 in charge −2."], "conventions": "A shift is positive where the binding energy is higher, and counts from a layer's mean line in the clean stack: C 1s from that of the 4H-SiC. A mean line is that of the layer's regular inner atoms, with their mean initial state and the mean screening of up to three of them. A shift's initial-state part is that of the core's Kohn–Sham level in the ground state, and its final-state part is the rest, which comes from how the hole is screened. Each binding energy is calculated as a difference from the same line in a gas, and put on an absolute scale by the measured C 1s at 290.91 eV in CH₄ (as given in Huang, J. Chem. Theory Comput., 20, 7990, 2024). A shift uses no measured value. The valence edge of 4H-SiC is its bulk's, at the layer's middle in the clean stack, in each functional's own bands, and a crystal's includes spin–orbit coupling. Its distance from this cell's last filled level is our DFT code's, with r²SCAN's for PBEsol. A measurement from the Fermi level is higher by that level's height over the edge. An IAO charge is an atom's charge in our DFT code's intrinsic atomic orbitals, in HSE06, without the hole. Atoms keep their numbers in the clean stack. A depth counts from the plane that divides two layers, which an interface's own atoms can lie on either side of. Both interfaces are 4H-SiC(11-20) under SiO₂. Added atoms follow the last. A change is an atom's binding energy with the defect, less its own in the clean stack. Places in Å count from the defect's centre, with z across the layers. In the model of the images the defect is three Gaussian charges of either sign, at that centre and 4 Å above and below it, which add up to its own and are fitted to the far atoms' levels. A size check is what a cell of twice the area, relaxed again, would add to a line's initial-state part, going by the potential at that atom in our DFT code's HSE06. The values don't include it.", "mean_lines_of_the_clean_stack": [{"line": "C 1s", "layer": "4H-SiC", "inner_atoms": 48, "of_which_a_hole_counts_in_the_mean": 1, "shift_eV": "the zero", "C 1s binding energy from the valence edge of 4H-SiC, eV": {"HSE06": 281.5, "r²SCAN": 281.83, "PBEsol": 282.27}, "standard_deviation_of_their_initial_state_shifts_in_PBEsol_eV": 0.05, "slope_of_the_layer's_initial_state_shifts_along_z_in_PBEsol_eV_per_nm": -0.04, "part of the line that is screening by the other layers, in the continuum model, eV": 0.04}], "the_same_atoms_in_the_clean_stack": [{"atom": "C46", "place": "3.7 Å into the 4H-SiC from interface 2", "bonds_angstrom": {"Si45": 1.885, "Si47": 1.888, "Si59": 1.902, "Si27": 1.906}, "iao_charge": -1.05, "C 1s shift, eV": {"HSE06": 0.16, "r²SCAN": 0.15, "PBEsol": 0.14}, "parts_of_PBEsol's_shift_eV": {"initial_state": 0.16, "final_state": -0.02}}, {"atom": "C60", "place": "5.3 Å into the 4H-SiC from interface 2", "bonds_angstrom": {"Si41": 1.875, "Si73": 1.882, "Si53": 1.884, "Si59": 1.893}, "iao_charge": -1.07, "C 1s shift, eV": {"HSE06": -0.02, "r²SCAN": -0.02, "PBEsol": -0.02}, "parts_of_PBEsol's_shift_eV": {"initial_state": -0.04, "final_state": 0.02}}], "with_the_defect": [{"charge": "+2", "net_spin_moment_mu_B": 0, "Fermi levels at which our DFT code's HSE06 has it lowest of the charges that stayed at the defect, in eV over the valence edge of 4H-SiC where that layer comes nearest, in a gap of 3.13 eV": [0.0, 1.26], "place": "5.3 Å into the 4H-SiC from interface 2", "new_bonds_angstrom": {"C46–C58": 1.52, "C46–C60": 1.53, "C46–C78": 1.51}, "broken_bonds_angstrom": {"Si27–C46": 3.65, "Si45–C46": 3.58, "C46–Si47": 3.59}, "atoms_with_a_hole": [{"atom": "C46", "which": "0.5 Å from the defect's centre", "place": "5.7 Å into the 4H-SiC from interface 2", "bonds_angstrom": {"C78": 1.506, "C58": 1.518, "C60": 1.533}, "bond_angles_degrees": [119, 119, 120], "iao_charge": 0.17, "size_check_eV": -0.02}, {"atom": "C60", "which": "1.7 Å from the defect's centre", "place": "5.4 Å into the 4H-SiC from interface 2", "bonds_angstrom": {"C46": 1.533, "Si53": 1.941, "Si73": 1.946, "Si41": 1.987}, "iao_charge": -0.74, "C 1s shift, eV": {"HSE06": 1.83, "r²SCAN": 1.76, "PBEsol": 1.64}, "parts_of_PBEsol's_shift_eV": {"initial_state": 1.83, "final_state": -0.19}, "change_eV": {"HSE06": 1.85, "r²SCAN": 1.78, "PBEsol": 1.66}, "parts_of_PBEsol's_change_eV": {"initial_state": 1.87, "final_state": -0.21}, "size_check_eV": -0.02}], "near_atoms_angstrom": {"C46": [-0.23, 0.16, 0.43], "C58": [-1.54, -0.52, 0.07], "C78": [0.73, -0.51, 1.38], "C60": [-0.06, 1.65, 0.13], "Si41": [0.87, 2.41, -1.45], "Si39": [-2.58, 0.03, -1.5], "Si57": [-1.7, -2.48, 0.05], "Si79": [2.6, 0.06, 1.52], "Si77": [0.84, -2.47, 1.53], "Si53": [-1.81, 2.5, 0.03], "Si73": [0.88, 2.51, 1.6], "Si71": [-2.68, 0.05, 1.61], "Si91": [-0.07, 0.05, 3.13], "Si47": [2.75, 0.01, -1.57], "Si45": [0.95, -2.58, -1.57], "Si27": [0.02, -0.07, -3.21], "C28": [0.02, 1.8, -2.99]}, "PBEsol's initial-state changes of the near atoms' lines, with no hole, eV": {"C46 1s": 4.03, "C58 1s": 1.91, "C78 1s": 1.9, "C60 1s": 1.87, "Si41 2p": 1.28, "Si39 2p": 1.01, "Si57 2p": 0.89, "Si79 2p": 0.95, "Si77 2p": 0.89, "Si53 2p": 0.81, "Si73 2p": 0.83, "Si71 2p": 0.95, "Si91 2p": 0.93, "Si47 2p": 1.31, "Si45 2p": 1.35, "Si27 2p": 1.34, "C28 1s": 1.16}}, {"charge": "+1", "net_spin_moment_mu_B": 1, "hirshfeld_spins_in_dft's_HSE06": {"C78": 0.49}, "Fermi levels at which our DFT code's HSE06 has it lowest of the charges that stayed at the defect, in eV over the valence edge of 4H-SiC where that layer comes nearest, in a gap of 3.13 eV": [1.27, 1.92], "place": "5.3 Å into the 4H-SiC from interface 2", "new_bonds_angstrom": {"C46–C78": 1.57, "C58–C78": 1.57, "C60–C78": 1.58}, "broken_bonds_angstrom": {"Si77–C78": 3.57, "C78–Si79": 3.55, "C78–Si91": 3.53}, "atoms_with_a_hole": [{"atom": "C46", "which": "1.7 Å from the defect's centre", "place": "3.9 Å into the 4H-SiC from interface 2", "bonds_angstrom": {"C78": 1.57, "Si45": 1.928, "Si47": 1.933, "Si27": 1.953}, "iao_charge": -0.74, "C 1s shift, eV": {"HSE06": 1.25, "r²SCAN": 1.22, "PBEsol": 1.17}, "parts_of_PBEsol's_shift_eV": {"initial_state": 1.25, "final_state": -0.08}, "change_eV": {"HSE06": 1.09, "r²SCAN": 1.07, "PBEsol": 1.02}, "parts_of_PBEsol's_change_eV": {"initial_state": 1.09, "final_state": -0.07}, "size_check_eV": -0.01}, {"atom": "C60", "which": "1.7 Å from the defect's centre", "place": "5.2 Å into the 4H-SiC from interface 2", "bonds_angstrom": {"C78": 1.575, "Si41": 1.908, "Si53": 1.916, "Si73": 1.959}, "iao_charge": -0.75, "C 1s shift, eV": {"HSE06": 1.13, "r²SCAN": 1.11, "PBEsol": 1.06}, "parts_of_PBEsol's_shift_eV": {"initial_state": 1.13, "final_state": -0.07}, "change_eV": {"HSE06": 1.15, "r²SCAN": 1.13, "PBEsol": 1.08}, "parts_of_PBEsol's_change_eV": {"initial_state": 1.16, "final_state": -0.08}, "size_check_eV": -0.03}], "near_atoms_angstrom": {"C78": [-0.23, 0.16, -0.38], "C46": [0.73, -0.51, -1.43], "C58": [-1.6, -0.52, -0.07], "C60": [-0.06, 1.7, -0.06], "Si47": [2.58, 0.07, -1.47], "Si45": [0.86, -2.43, -1.48], "Si73": [0.86, 2.42, 1.51], "Si71": [-2.59, 0.03, 1.5], "Si57": [-1.71, -2.45, 0.0], "Si41": [0.85, 2.51, -1.52], "Si53": [-1.79, 2.51, -0.02], "Si39": [-2.68, 0.04, -1.56], "Si27": [-0.07, 0.02, -3.13], "Si91": [0.04, -0.03, 3.14], "Si79": [2.71, -0.02, 1.61], "Si77": [0.93, -2.57, 1.61], "C90": [-1.72, -0.65, 3.05]}, "PBEsol's initial-state changes of the near atoms' lines, with no hole, eV": {"C78 1s": 2.63, "C46 1s": 1.09, "C58 1s": 1.12, "C60 1s": 1.16, "Si47 2p": 0.42, "Si45 2p": 0.4, "Si73 2p": 0.64, "Si71 2p": 0.49, "Si57 2p": 0.42, "Si41 2p": 0.31, "Si53 2p": 0.32, "Si39 2p": 0.3, "Si27 2p": 0.27, "Si91 2p": 0.93, "Si79 2p": 0.91, "Si77 2p": 0.94, "C90 1s": 0.69}}, {"charge": "−2", "net_spin_moment_mu_B": 2, "hirshfeld_spins_in_dft's_HSE06": {"C58": 0.54, "C60": 0.54, "C78": 0.15}, "Fermi levels at which our DFT code's HSE06 has it lowest of the charges that stayed at the defect, in eV over the valence edge of 4H-SiC where that layer comes nearest, in a gap of 3.13 eV": [2.39, 2.84], "place": "5.3 Å into the 4H-SiC from interface 2", "atoms_with_a_hole": [{"atom": "C46", "which": "2.1 Å from the defect's centre", "place": "3.6 Å into the 4H-SiC from interface 2", "bonds_angstrom": {"Si27": 1.789, "Si47": 1.798, "Si45": 1.798}, "bond_angles_degrees": [112, 115, 116], "iao_charge": -1.17, "C 1s shift, eV": {"HSE06": -2.62, "r²SCAN": -2.57, "PBEsol": -2.42}, "parts_of_PBEsol's_shift_eV": {"initial_state": -1.97, "final_state": -0.45}, "change_eV": {"HSE06": -2.78, "r²SCAN": -2.72, "PBEsol": -2.56}, "parts_of_PBEsol's_change_eV": {"initial_state": -2.13, "final_state": -0.43}, "size_check_eV": -0.03}, {"atom": "C60", "which": "2.1 Å from the defect's centre", "place": "5.3 Å into the 4H-SiC from interface 2", "bonds_angstrom": {"Si73": 1.827, "Si41": 1.831, "Si53": 1.831}, "bond_angles_degrees": [114, 115, 116], "iao_charge": -0.87, "size_check_eV": 0.0}], "near_atoms_angstrom": {"C78": [0.92, -0.64, 1.67], "C60": [-0.01, 2.07, 0.05], "C58": [-1.96, -0.69, 0.02], "C46": [0.95, -0.67, -1.73], "Si47": [2.6, 0.0, -1.54], "Si41": [0.89, 2.47, -1.5], "Si79": [2.6, -0.01, 1.55], "Si45": [0.91, -2.45, -1.53], "Si77": [0.89, -2.45, 1.55], "Si39": [-2.65, 0.0, -1.54], "Si91": [0.01, -0.01, 3.07], "Si57": [-1.75, -2.52, 0.03], "Si53": [-1.79, 2.5, 0.01], "Si71": [-2.66, 0.0, 1.56], "Si73": [0.89, 2.5, 1.58], "Si27": [0.0, -0.04, -3.11], "C28": [-0.01, 1.86, -3.03]}, "PBEsol's initial-state changes of the near atoms' lines, with no hole, eV": {"C78 1s": -1.79, "C60 1s": -0.9, "C58 1s": -0.92, "C46 1s": -2.13, "Si47 2p": -1.16, "Si41 2p": -0.96, "Si79 2p": -1.08, "Si45 2p": -1.14, "Si77 2p": -1.05, "Si39 2p": -0.96, "Si91 2p": -1.14, "Si57 2p": -0.94, "Si53 2p": -0.91, "Si71 2p": -0.94, "Si73 2p": -0.96, "Si27 2p": -1.34, "C28 1s": -0.9}}, {"charge": "−3", "net_spin_moment_mu_B": 1, "hirshfeld_spins_in_dft's_HSE06": {"C58": 0.56}, "Fermi levels at which our DFT code's HSE06 has it lowest of the charges that stayed at the defect, in eV over the valence edge of 4H-SiC where that layer comes nearest, in a gap of 3.13 eV": [2.85, 3.13], "place": "5.3 Å into the 4H-SiC from interface 2", "atoms_with_a_hole": [{"atom": "C46", "which": "2.1 Å from the defect's centre", "place": "3.5 Å into the 4H-SiC from interface 2", "bonds_angstrom": {"Si27": 1.781, "Si45": 1.784, "Si47": 1.791}, "bond_angles_degrees": [113, 116, 116], "iao_charge": -1.18, "C 1s shift, eV": {"HSE06": -3.08, "r²SCAN": -3.03, "PBEsol": -2.85}, "parts_of_PBEsol's_shift_eV": {"initial_state": -2.6, "final_state": -0.25}, "change_eV": {"HSE06": -3.24, "r²SCAN": -3.18, "PBEsol": -2.99}, "parts_of_PBEsol's_change_eV": {"initial_state": -2.76, "final_state": -0.23}, "size_check_eV": 0.0}, {"atom": "C60", "which": "2.0 Å from the defect's centre", "place": "5.3 Å into the 4H-SiC from interface 2", "bonds_angstrom": {"Si53": 1.773, "Si73": 1.783, "Si41": 1.785}, "bond_angles_degrees": [112, 113, 114], "iao_charge": -1.18, "C 1s shift, eV": {"HSE06": -3.18, "r²SCAN": -3.13}, "change_eV": {"HSE06": -3.16, "r²SCAN": -3.11}, "size_check_eV": 0.0}], "near_atoms_angstrom": {"C60": [-0.03, 2.01, 0.05], "C78": [0.94, -0.68, 1.68], "C58": [-1.97, -0.7, 0.02], "C46": [0.96, -0.69, -1.74], "Si41": [0.85, 2.47, -1.44], "Si47": [2.59, 0.0, -1.53], "Si79": [2.59, -0.02, 1.54], "Si45": [0.92, -2.46, -1.53], "Si73": [0.85, 2.49, 1.52], "Si53": [-1.73, 2.5, 0.02], "Si77": [0.9, -2.46, 1.55], "Si91": [0.02, -0.02, 3.05], "Si39": [-2.65, 0.01, -1.53], "Si57": [-1.75, -2.52, 0.03], "Si71": [-2.66, 0.01, 1.56], "Si27": [0.0, -0.04, -3.09], "C28": [-0.01, 1.86, -3.02]}, "PBEsol's initial-state changes of the near atoms' lines, with no hole, eV": {"C60 1s": -2.58, "C78 1s": -2.68, "C58 1s": -1.33, "C46 1s": -2.76, "Si41 2p": -1.56, "Si47 2p": -1.55, "Si79 2p": -1.53, "Si45 2p": -1.56, "Si73 2p": -1.55, "Si53 2p": -1.55, "Si77 2p": -1.55, "Si91 2p": -1.58, "Si39 2p": -1.32, "Si57 2p": -1.29, "Si71 2p": -1.3, "Si27 2p": -1.76, "C28 1s": -1.31}}], "agreement_of_the_functionals_on_the_changes": {"margin": 0.1, "all methods": {"on_each_atom's_sign": {"agree": 6, "disagree": 0}, "on_each_pair's_order": {"agree": 13, "disagree": 0, "too_close_to_tell": 2}}, "r²SCAN against HSE06": {"on_each_atom's_sign": {"agree": 6, "disagree": 0}, "on_each_pair's_order": {"agree": 13, "disagree": 0, "too_close_to_tell": 2}, "mean_difference": 0.01, "mean_absolute_difference_as_percent_of_the_mean_size": 2.1, "mean_absolute_difference_in_changes_between_atoms_as_percent_of_their_mean_size": 2.3}, "PBEsol against HSE06": {"on_each_atom's_sign": {"agree": 5, "disagree": 0}, "on_each_pair's_order": {"agree": 9, "disagree": 0, "too_close_to_tell": 1}, "mean_difference": 0.028, "mean_absolute_difference_as_percent_of_the_mean_size": 7.9, "mean_absolute_difference_in_changes_between_atoms_as_percent_of_their_mean_size": 8.3}}, "median minutes for one hole on 32 CPUs, with each functional starting from the last one's orbitals": {"PBEsol": 3.4, "r²SCAN": 5.3, "HSE06": 22.4}, "run_times": ["single points of the ground state in VASP, in PBEsol, then r²SCAN, then HSE06, 5 runs (246 to 247 atoms): 1,082 to 3,659 s each on 32 vCPUs (AMD EPYC, Intel Xeon).", "single points with a core hole in VASP, in PBEsol, then r²SCAN, then HSE06, 10 runs (246 to 247 atoms): 977 to 3,197 s each on 32 vCPUs (AMD EPYC, Intel Xeon).", "single points with a core hole in VASP, in PBEsol, then r²SCAN, 2 runs (246 atoms): 503 to 727 s each on 32 vCPUs (AMD EPYC, Intel Xeon)."]}